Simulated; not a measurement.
{"formula": "Rb2Sr2UO6", "space_group": "C2/m", "property": "Bader charges", "method": {"name": "r²SCAN, with Bader's analysis of the density", "program": "our DFT code", "known_error": "In our tests on over 100 crystals, our DFT code's and VASP's mean charges of an element differed by 0.01 e in the median, and by about 0.3 e at most, in perchlorates, where our DFT code's match a calculation with all the electrons."}, "notes": ["A Bader charge is not an oxidation state: in a salt it's usually smaller, and in an alloy it also counts how the atoms share the space.", "Our own script averages the atoms' charges, and gives any maximum of the density on a bond between two like atoms of a non-metal or metalloid to those atoms.", "The values leave out spin–orbit coupling.", "The remaining notes are on the crystal's structure and ground state.", "Where empty 5f levels set the gap, that in r²SCAN can be far narrower than a hybrid functional's, and we haven't tested it against measurement.", "With spin–orbit coupling a gap in r²SCAN is usually too narrow, so it needn't be nearer the real one than the gap without."], "values": {"mean_charges_e": {"Rb": 0.84, "Sr": 1.58, "U": 2.9, "O": -1.29}, "mean_basin_volumes_Å3": {"Rb": 26.8, "Sr": 17.6, "U": 14.5, "O": 17.9}}, "structure": {"cell": {"a": 6.35, "b": 10.7, "c": 6.878, "beta": 107.79}, "sites": [["Rb", "4g", 0, 0.172, 0], ["Sr", "4h", 0, 0.337, 0.5], ["U", "2c", 0, 0, 0.5], ["O", "4i", 0.2177, 0, 0.3248], ["O", "8j", 0.1952, 0.1459, 0.6696]], "relaxed_in": "r²SCAN", "starting_structure": "a calculated one from the Alexandria database"}, "ground_state": {"method": "r²SCAN", "program": "our DFT code", "energy_above_hull_meV_per_atom": 13, "magnetic_order": "none"}, "notes_on_the_results": {"notes": ["The basins leave out 5% of the cell, where the density is under 0.001 electrons per bohr³."]}, "run_times": {"this_property": ["Our DFT code, r²SCAN single point with Bader charges (11 atoms, 180 k-points): 24 s on 4 vCPUs (Intel Xeon)."]}}